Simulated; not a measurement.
{"formula": "SmNi2Si2", "space_group": "I4/mmm", "property": "optical response and colour of a metal", "method": {"name": "r²SCAN", "program": "our DFT code", "known_error": "In our tests on 21 metals, its reflectance near 633 nm missed the measured one by 4 percentage points in the median, but by 19 to 28 in copper, TiN and AuAl₂, and in an earlier test by 38 in VN."}, "notes": ["The spectrum is that of independent particles, without local fields or spin–orbit coupling. The free electrons' damping isn't calculated, but taken as 0.1 eV. The transitions between bands are smeared by 0.1 eV, and their lifetimes, which would smooth peaks and dips, are left out.", "A reflectance is a flat surface's at normal incidence, and the colour is that of its mirror reflection in daylight. They and ε are means over polarisations. The film is free-standing and has that mean ε, and the sunlight is AM1.5G. The sphere is far smaller than the wavelength, and a value for a range is a mean over photon energy. The dip is the lowest clear local minimum from 390 to 750 nm, and its place is only rough.", "The 4f electrons of Sm are held in the core, so every transition from or to them is missing.", "The lowest plasmon is taken as the first energy at which ε₁ rises through zero with an ε₂ under 2, or under 5 if that zero is sharp. The strongest peak of energy loss can lie far higher. Over 8 eV ε₁ often grazes zero, so the plasmon can be many eV wide, and another zero could have counted. Its energy hasn't been tested against measurement.", "The remaining notes are on the crystal's structure and ground state.", "Sm is calculated as trivalent, with its 4f electrons held in the core, so their moment and levels are left out. Its PAW file is pslibrary's, regenerated with an added f projector that was set by agreement with VASP."], "values": {"unscreened_plasma_energy_of_free_electrons_eV": 5.02, "least_unscreened_plasma_energy_over_polarisations_eV": 4.57, "polarisation_of_plasmon_and_onset": "along c", "lowest_plasmon_eV": 16.61, "interband_onset_eV": null, "reflectance_percent": {"450 nm": 38, "550 nm": 34, "633 nm": 47, "650 nm": 48}, "permittivity_at_633_nm": {"ε1": -0.94, "ε2": 9.5}, "dip_in_reflectance": {"wavelength_nm": 530, "reflectance_percent": 33}, "interband_ε2": {"0.5 eV": 57, "0.75 eV": 36, "1 eV": 19, "1.25 eV": 14, "1.5 eV": 12, "2 eV": 9.1, "3 eV": 9.8, "5 eV": 8.1}, "plasmonic_quality_−ε1/ε2_at_633_nm": 0.1, "colour_CIELAB": {"L*": 67, "a*": 10, "b*": -1, "C*": 10}, "sunlight_absorbed_by_an_opaque_piece_percent": 44, "daylight_through_a_10_nm_film_percent": 45, "width_of_hyperbolic_range_eV": 0.0, "absorption_of_a_small_sphere_in_water_um2_per_um3": {"400 to 700 nm": 21, "700 to 1350 nm": 8.0}, "mean_interband_ε2_from_800_to_2500_nm": 26}, "structure": {"cell": {"a": 4, "c": 9.523}, "sites": [["Sm", "2a", 0, 0, 0], ["Ni", "4d", 0, 0.5, 0.25], ["Si", "4e", 0, 0, 0.3697]], "relaxed_in": "r²SCAN", "starting_structure": "a measured one from the Crystallography Open Database"}, "ground_state": {"method": "r²SCAN", "program": "our DFT code", "energy_above_hull_meV_per_atom": 0, "magnetic_order_without_4f_moments": "none"}, "notes_on_the_results": {"notes": ["The free electrons' plasma energy is 5.02 eV (4.6 across c and 5.8 along c). The plasmon is given for light polarised along c, where the crystal conducts best. That polarisation's ε₁ first rises through zero at 2.17 eV, but with an ε₂ of 4.8 that is too damped to count as a plasmon. With such a loss a zero counts only if its width is under a fifth of its energy, and this one's width is 0.54 eV. The lowest zero that is sharp, or has little loss, is the plasmon at 16.61 eV.", "Up to 8 eV, the mean ε₂ of the transitions between bands has local peaks of 10 at 2.7 eV and 10 at 6.0 eV. For light polarised along c, the ε₂ of the transitions between bands is already over 1 at 0.3 eV, the lowest energy that is looked at, so no onset is given. A clear window, in which it stays under 1 just above the plasmon, is looked for only where the plasmon lies under 5 eV.", "At 633 nm, by axis, ε is 0.44 + 12i across c and −3.7 + 5.2i along c. Depending on the polarisation, it reflects 44% across c and 52% along c, a contrast of 8 points.", "Between 0.5 and 5 eV, a small sphere of it in water absorbs with its most prominent peak at 2.05 eV, where its cross-section for each volume is 26 μm² per μm³ and ε is −2.1 + 4.9i for the polarisation that absorbs most. By 5 eV that cross-section has risen further, to 42. The sphere's plasmon needs ε₁ near −3.5 and a small ε₂.", "From 1.84 eV to 2.17 eV, ε₁ is negative for one polarisation and positive for another, and that is the widest of several such stretches. But to count as hyperbolic it has to be larger in size than ε₂ in both, and no such range is 0.05 eV wide. Within that stretch it comes nearest at 2.15 eV, where ε is 0.80 + 10i across c and −0.37 + 4.8i along c."]}, "run_times": {"this_property": ["Our DFT code, r²SCAN single point with independent-particle optics (5 atoms, 864 k-points, 39 empty bands): 3.8 min on 4 vCPUs (AMD EPYC)."]}}